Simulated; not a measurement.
{"formula": "SrAlGeF", "space_group": "P4/nmm", "property": "Bader charges", "method": {"name": "r²SCAN, with Bader's analysis of the density", "program": "our DFT code", "known_error": "In our tests on over 100 crystals, our DFT code's and VASP's mean charges of an element differed by 0.01 e in the median, and by about 0.3 e at most, in perchlorates, where our DFT code's match a calculation with all the electrons."}, "notes": ["A Bader charge is not an oxidation state: in a salt it's usually smaller, and in an alloy it also counts how the atoms share the space.", "Our own script averages the atoms' charges, and gives any maximum of the density on a bond between two like atoms of a non-metal or metalloid to those atoms.", "Electrons between the atoms, as in an electride, count as an atom's unless the density has a maximum there."], "caution": "The crystal's structure or ground state is in some doubt; see the notes after the results.", "values": {"mean_charges_e": {"Sr": 1.6, "Al": 1.72, "Ge": -2.44, "F": -0.87}, "mean_basin_volumes_Å3": {"Sr": 17.9, "Al": 8.9, "Ge": 38.0, "F": 14.4}}, "structure": {"origin_choice": 2, "cell": {"a": 4.107, "c": 9.396}, "sites": [["Sr", "2c", 0.25, 0.25, 0.3519], ["Al", "2a", 0.75, 0.25, 0], ["Ge", "2c", 0.25, 0.25, 0.8327], ["F", "2b", 0.75, 0.25, 0.5]], "relaxed_in": "r²SCAN", "starting_structure": "a calculated one, made by putting other elements into a structure from the Materials Project or the Crystallography Open Database and relaxing it with the learned potential PET-OMat"}, "ground_state": {"method": "r²SCAN", "program": "our DFT code", "energy_above_hull_meV_per_atom": 0, "magnetic_order": "none"}, "notes_on_the_results": {"notes": ["The remaining notes are on the crystal's structure and ground state.", "The ground state's bands, in r²SCAN, touch or overlap only slightly, and that functional can close a real gap."]}, "run_times": {"this_property": ["Our DFT code, r²SCAN single point with Bader charges (8 atoms, 576 k-points): 16 s on 4 vCPUs (AMD EPYC)."]}}